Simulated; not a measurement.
{"formula": "Cs4Os2OCl10", "space_group": "Pbca", "property": "refractive index and optical absorption", "method": {"name": "r²SCAN+rVV10 by independent particles, moved to HSE06's gap, without excitons, local fields, phonons or spin–orbit coupling", "program": "dft", "known_error": "In our tests on 54 crystals with direct gaps over 1.2 eV, it missed the refractive index measured below the gap by 3% on average, while Abbe numbers were about a quarter too high, and absorption near the edge was often only half the measured."}, "notes": ["If p, d or f levels of Os form a band edge, spin–orbit coupling mixes them, which can brighten a weak or forbidden transition, though not one that parity forbids.", "The onsets share the error of HSE06's gap. In our tests on 13 compounds of Ru, Rh or Os without moments, to which it gave under 2.3 eV, HSE06's gap was always wider than the measured one, by 0.35 eV on average.", "The remaining notes are on the crystal's structure and ground state.", "With spin–orbit coupling a gap in r²SCAN+rVV10 is usually too narrow, so it needn't be nearer the real one than the gap without."], "caution": "Some of these results are doubtful; see the notes after them.", "values": {"refractive_index_at_long_wavelengths": 2.16, "electronic_permittivity": 4.66, "refractive_index_at_589_nm": 3.39, "refractive_index_at_589_nm_by_polarisation": {"along a": 3.38, "along b": 4.03, "along c": 2.74}, "birefringence_at_long_wavelengths": 0.296, "birefringence_at_589_nm": 1.286, "abbe_number": null, "onset_of_direct_absorption_at_1_per_μm_eV": 1.87, "onset_above_band_gap_eV": 0.03, "onset_of_direct_absorption_at_10_per_μm_eV": 2.17, "direct_absorption_at_589_nm_per_μm": 0.21, "efficiency_of_an_ideal_solar_cell_0.5_μm_thick_by_direct_absorption_percent": 14.9}, "structure": {"cell": {"a": 11.476, "b": 13.831, "c": 12.511}, "sites": [["Cs", "8c", 0.0203, 0.1455, 0.2755], ["Cs", "8c", 0.2129, 0.637, 0.8972], ["Os", "8c", 0.0913, 0.5926, 0.5565], ["O", "4a", 0, 0, 0], ["Cl", "8c", 0.0177, 0.0967, 0.7812], ["Cl", "8c", 0.028, 0.2193, 0.0121], ["Cl", "8c", 0.2088, 0.7156, 0.6308], ["Cl", "8c", 0.2101, 0.6041, 0.4012], ["Cl", "8c", 0.2252, 0.0179, 0.1342]], "relaxed_in": "r²SCAN+rVV10", "starting_structure": "a calculated one from the Materials Project"}, "ground_state": {"method": "r²SCAN+rVV10", "program": "dft", "energy_above_hull_meV_per_atom": 12, "magnetic_order": "none"}, "notes_on_the_results": {"notes": ["Every transition is moved up by 0.80 eV, which makes the least direct gap 1.84 eV, as in HSE06. That is also its band gap.", "The transition across r²SCAN+rVV10's least direct gap, at Γ, is forbidden or nearly so: its Kane energy 2|p|²/m is under 0.01 eV. The first transition at that point whose mean Kane energy is 1 eV or more lies 0.44 eV higher.", "The polarisations' onsets lie close together: their spread, from where one reaches 1 per μm to where all do, is 0.05 eV.", "Up to 9 eV, the mean ε₂, smoothed by 0.1 eV, has 6 peaks, of which the lowest in energy and the most prominent are 15 at 2.3 eV, 2.6 at 3.6 eV, 2.3 at 5.9 eV and 3.6 at 7.5 eV.", "Light of 589 nm lies above the direct gap, so the index there is the real part of a complex one, which we haven't tested and which can change fast with the wavelength. The mean index doesn't rise from 656 nm to 486, where it is 2.87 and 0.38, so it has no Abbe number.", "The mean indices, the absorption, its onsets and the efficiency are from n and k averaged over the three principal polarisations, whose permittivities are the eigenvalues of the complex tensor. The electronic permittivity is the mean of those eigenvalues in the static limit, and so needn't be the mean index squared. At 589 nm the three polarisations have indices of 2.74, 3.38 and 4.03, and coefficients 4πk/λ of 0.13, 0.25 and 0.26 per μm. Where the polarisations differ much, a real film or powder can be far from their mean, depending on its grains' size and orientation.", "Sunlight (AM1.5G) offers 18.6 mA/cm² above the band gap of 1.84 eV, of which a film 500 nm thick on a mirror, with no reflection at its front, absorbs 10.6. With only the radiative loss of a perfect absorber with that gap, a film's efficiency would be 14.9%.", "At photon energies where a polarisation has a negative ε₁ and an ε₂ under 0.05, it reflects light and hardly absorbs it, so its k counts as zero in the absorption, the onsets and the efficiency. That holds for a uniform film, and for these smeared lines, which have no far tails. Lines with tails could absorb much of that light, and so could a film of very fine grains, unless all three ε₁ are negative. Counting that k would raise the efficiency from 14.9 to 19.7%.", "Spin–orbit coupling, which is left out, narrows the least direct gap by 0.59 eV, and may move the onsets by as much. The absorption at 589 nm could then be much stronger. A solar cell's efficiency could be far from this one.", "The remaining notes are on the crystal's structure and ground state.", "The ground state's band edges weren't searched for again with spin–orbit coupling, so its gap with that may be too wide.", "At its size, the gap in r²SCAN+rVV10 is typically 20 to 40% too narrow, by our tests, and can be under half the real one."]}, "run_times": {"this_property": ["HSE06 single point with band energies (68 atoms, 2 k-points, bands at 6 k-points): 2.4 min on 32 vCPUs (Intel Xeon).", "r²SCAN+rVV10 single point with independent-particle optics (68 atoms, 12 k-points, 675 bands, k·p interpolation between the k-points): 2.2 min on 16 vCPUs (AMD EPYC).", "r²SCAN+rVV10 single point with independent-particle optics (68 atoms, 12 k-points, 1 k-point for the optics, 144 empty bands): 2.0 min on 16 vCPUs (Intel Xeon).", "Together these used 2.4 vCPU-hours."]}}